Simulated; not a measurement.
{"film": "Mo2N", "face": "β-Mo₂N(001)", "precursor": "MoH2Cp2", "co_reactants": ["NH3", "H2"], "abbreviations": {"CpH": "cyclopentadiene, C5H6", "Cp": "cyclopentadienyl, C5H5"}, "about": "A calculated cycle of thermal atomic layer deposition (ALD), in growth on one face of the film itself, so it says nothing of nucleation on another material. Its values are calculated, and use a measurement only where they say so. The precursor and the process may never have been tried, and volatility wasn't calculated. * marks an adsorbed species, (g) a gas and (s) a solid. Formulas show which atoms are joined, and no multiple bonds.", "caveat": "In rev-vdW-DF2's tests of this slab with Cl, CO and an adatom, a finer k-mesh than the energies' moved an energy of adsorption by up to 0.03 eV (1.3%), a wider cell (where the site was the same) by 0.01 eV (0.4%), and more held layers by 0.01 eV (0.6%), where the percentages are of those energies' mean size. In rev-vdW-DF2 3.5% of the bulk crystal's phonon modes are imaginary, down to 125i cm⁻¹, so it may distort, though this slab didn't. By that functional's static energies this ending would take up more N wherever the film is stable, so a lone fragment here binds to a face that would probably be partly covered. Vibrations are taken on a rigid slab, so by the reduced mass the stretch of a bond to one of its N, other than H's, can be a quarter or more too low. The film is taken to be this form of the crystal, though it may grow in another, or be amorphous.", "series": ["Thermal ALD on β-Mo₂N(001) with NH3 and then H2, in which the metal's precursor changes", "Thermal ALD on β-Mo₂N(001) from MoH2Cp2, in which the co-reactant changes", "Thermal ALD from MoH2Cp2 and NH3 and then H2, in which the film or its face changes"], "conditions": "MoH2Cp2 at 10 Pa for 2 s, then NH3 at 100 Pa for 10 s, then H2 at 100 Pa for 10 s, each followed by 5 s in vacuum.", "method": {"slab": "The slab was cut from the crystal at rev-vdW-DF2's lattice (a = 4.244, c = 7.987 Å), and is 10.3 Å thick, with its lowest 67% of atoms held and Mo and N outermost. In rev-vdW-DF2 it had the lowest surface energy of 12 endings with the film's own formula, of 8 low-index faces that aren't polar, each in its smallest cell.", "dft": "Plane-wave PAW DFT in our DFT code. Each adsorbed fragment and each step was calculated alone on a slab about 11 to 14 Å wide. Learned potentials proposed poses and paths, and rev-vdW-DF2 gave the structures and the adsorbates' harmonic vibrations. r²SCAN+rVV10, optB88-vdW and RPBE are single points on those. optB88-vdW is close kin to rev-vdW-DF2, so their agreement shows little. RPBE has no dispersion, and can leave a molecule unbound on those structures, which acts as a false barrier to its landing, so its kinetics means little for bulky precursors.", "network": "The steps were listed by rule: the loss of each ligand, the scissions of small fragments, chosen transfers of H and of ligands, and the ways to volatile products. A step outside that list may be faster. A metal complex or silane that any of our cycles doses is taken only in the pose in which it lands, even where a step makes it on the face. Some have a form that is lower by 0.2 to about 2 eV, so such a step can be far too slow. A larger ligand breaks down only by the one or two routes that a rough search with the learned potential PET-MAD found easiest, and takes H in one order. That choice matters: for one Ru precursor, adding other cycles' carbon fragments cut the growth 7 to 600 times, and the precursor's own deposition thousands of times. On a nitride the metal can also take one NH3, or a fragment of it, which may have fewer H as ligands leave. It keeps that while its other ligands leave in one assumed order. The metal and its N then join a nitride as at a kink, bare or with one adsorbed O, or in the further run with one halogen, and nitrides can grow in every run. No N bridges two adsorbed metal atoms, and the slab's own N can be bonded to, but leaves only by way of the solid. An amine or a hydrazine gives the metal N only by breaking on the face. For crowding, species with only N, H and the metal count as a co-reactant's, whichever reactant brought their N.", "rates": "Harmonic transition-state theory, on the adsorbates' own modes less a saddle's lowest, with those under 50 cm⁻¹ raised to that, and ideal gases with their full entropy. There's no tunnelling, and equivalent paths count once. Diffusion and a molecule's landing in its adsorbed state are assumed to have no barrier. An atom joins or leaves a solid, with no barrier, as a bare adatom. On a flat face a lone one usually lies well above the solid, so the last ligand may leave more easily at a real step or island. A metal atom can also do so with one of the face's O, as at a kink, and in a further run with one halogen. Either can give etching, which may or may not be real. Where DFT's layers of a compound film's own elements, or of Al or Zn, gather into islands, atoms also pass straight between those and the solids, which can speed etching as well as growth, though a step's values are a lone adatom's. Other atoms first have to leave theirs.", "simulation": "Our own mean-field rate equations, with 15 sites a nm² and nothing fitted to measurements, ran from the clean face for up to 100 cycles. Residues can go on building up for thousands, so even a growth that isn't marked as still changing may later fall, or stop. By-products never return, one with a metal, Si or B but no C or H leaves no faster than its vapour pressure in that functional allows (where it isn't also a reactant, and the calculated solids and 100 Pa of O2 can make it up; RPBE's is often many powers of ten above the others', and can give false etching), and the face keeps its structure. In a cycle, residues stay on top and block the face, and a solid that their chemical potentials favour is only noted. The precursor was also run by itself, on the steps that all its cycles on this face share, and once more with its metal's carbides, nitrides, oxides and phosphides free to grow and one atomic layer of the film within reach. Any carbon of its own can also become graphite, with no barrier, in a third such run, and in no other. In those three its own O, and its N except on a nitride, are crowded as its other fragments are. No other solid has a surface of its own, so the model can miss the growth of an oxide that ends a real window. The cycles ended sooner only where they repeated exactly, or were very slow to integrate. Any others are marked as still changing if their deposit varied by over 5% plus 0.005 atoms a nm² in the last 30, unless they swing. A swing's mean can depend on the time steps. The metal and each calculated compound of the film's two elements can grow, with no barrier to nucleation or to mixing, though a bare metal atom reaches a compound only through its pure solid, and one atomic layer of the earlier film can react in each cycle, or in the whole of a reactant's run by itself. Many windows rest on that depth. Bare foreign adatoms that are under 1e-20 a site name no solid, unless the face also holds islands of them, or bare carbon chains.", "crowding": "A fragment's binding weakens as in DFT's layers of it, or of one with the same two or more atoms other than H, and steeply beyond the densest, which a small cell can make too sharp for a large ligand. Any other, and NH3, is raised by the layer's spreading pressure times its van der Waals footprint, and if it's volatile by at most its binding. Any attraction in DFT's layers is left out, unless single atoms gather into islands. A gas with a calculated vapour pressure counts as volatile above 1e-4 Pa, a sharp switch that can itself start or stop the growth. Only this cycle's own layers lend their curves, so another cycle on this face may crowd the same fragment differently. A molecule that may lie on top of the layer takes almost no room, so one that evaporates slowly can pile up past a layer. A metal complex's saddle is raised as its reactants are, and any other by the mean of its two sides. There are no hydrogen bonds between unlike species, so NH3 and H2O are hindered too much. In 5678 of our rev-vdW-DF2 calculations of a fragment or a saddle in a layer of another, made after this rule was chosen, the mean rise was 0.52 eV, and 0.80 eV by this rule, whose mean error was 0.50 eV (77% of the rises' mean size). 40% of those layers were of O, CO, Cl or F, and 75% on pure metals. A full layer can jam, since a step's products need their whole size in it, which can give a false lack of growth. Growth can be very sensitive to those sizes: making one residue 7% smaller cut one cycle's a hundredfold, and giving fragments that differ only in H their own sizes, in place of one, moved some onsets by over 200 K, in several functionals alike. The model also assumes that H crowds only H, that bare metal atoms crowd only each other, that a co-reactant's own O, N, halogen, Si, B, Al or Zn species crowd only each other (but for O beside a halide or oxide precursor), and that all the rest crowd each other. In DFT's layers those groups do crowd each other. The assumption stands in for a real layer's defects and for reactions on top of it, so the groups' amounts can add up to more than a real face holds. One further run has a single group. Where a layer was calculated in two cells, and its lone fragment binds more strongly in the wider one than in the narrower, that gain is left out, as is any smaller repulsion."}, "checks_against_measurements": ["This model missed our pass mark against published processes (70% of each outcome right, and temperatures within 50 K, better than guessing their median and 75% in order). So did an earlier version, whose cases guided its changes. It ran at its own doses, on flat faces, and is fitted to no case, but wasn't built blind to any. Growth counted, self-limited or not, at any temperature that the paper tried, unless one foreign solid stayed favoured. The figures are rev-vdW-DF2's. Its new cases are too few for a pass. Of 6 processes that grew the metal, it grew it in 3, but all of those are just old cases with one more dose. In 6 that grew an oxide or a nitride, it grew no metal, but nothing else either. For 7 precursors, its temperatures of decomposition were a mean 219 K from the published ones (42% of the absolute temperature; +162 K with its sign), or 120 K (23%; +40 K) if their carbon can become graphite, against 85 K for guessing their median. Many of the published ones are only upper bounds, and one is disputed. On the old cases, which are no test of the changes, it grew the metal in 19 of the 24 that did (RPBE in 4, and rev-vdW-DF2 in 2 if every adsorbate crowds every other), and wrongly in 3 of the 11 that didn't. It was off by 78 K (16%; +58 K) in 18 lowest reported temperatures of growth, against 47 K for guessing, and by 267 K (50%; +255 K) in 8 of decomposition, or 126 K (24%; +37 K) with graphite, against 86 K. Temperatures outside 50 to 650 °C count as those ends, and without graphite 9 of the 15 precursors didn't decompose below 650 °C. Most of the processes that grew the metal burn the ligands of Ru, Rh or Ir, and none confirms the model's growth from a chloride, or of a silicide or an aluminide.", "The model also missed our pass mark on published processes for Co, Cu, Ni, Pt, W and four nitrides, with no silicide or aluminide among them. They were listed beforehand, but the model was then changed after runs on closely related cycles, and a few weren't calculated. In rev-vdW-DF2 it grew the metal in 13 of 15 that did (7 if every adsorbate crowds every other, and 4 in RPBE), though two of those were only a Cu precursor's own decomposition. The count stayed at 13 until more of nitrogen's steps were added, which made it 14, but that came after these results had been seen, so the gain is no test. It grew the metal in just 2 of 12 more that had been set aside as poorer tests. It grew a conducting nitride in 2 of 10 that did, and only from 450 °C. Of 28 that gave an oxide, another nitride or nothing, it wrongly grew the conductor in 11 (4 with that crowding), and nothing in 14. With O₂ or O₃ as the only co-reactant, all 12 processes of Co, Cu, Ni and W really gave oxides, but it gave the metal in 7. It was off by a mean 122 K (23% of the absolute temperature; +89 K with its sign) in 11 lowest reported temperatures of growth, most of all on the nitrides, against 79 K for guessing their median. In 11 temperatures of decomposition, many only bounds and none on Cu or Ni, it was off by 264 K (51%; +264 K), or 135 K (26%; +84 K) with graphite, against 66 K. Those figures count as 650 °C the 2 that didn't grow below that, and the 7 that didn't decompose (1 with graphite).", "Against the tabulated enthalpies of 26 whole reactions of 12 precursors (halides, carbonyls and RuO₄), for each molecule of precursor, the mean absolute error was 1.57 eV (47% of the mean size) in rev-vdW-DF2, 1.59 (47%) in r²SCAN+rVV10, 1.94 (57%) in optB88-vdW and 1.76 (52%) in RPBE. Every one was too far uphill in every method, so the methods' spread doesn't show this error. VASP repeated three of them in all but RPBE, and was a further 0.05 to 0.36 eV uphill (2% to 13% of the error). In rev-vdW-DF2, 93 differences between them of over 0.3 eV (5.1 on average) were 15% off, and 95% had the right sign. So rev-vdW-DF2 missed our pass mark (0.5 eV and 15%). For 3 that burn two precursors' ligands, the mean absolute error was 5.53 eV (8.9% of the mean size) in rev-vdW-DF2, 4.46 (7.1%) in r²SCAN+rVV10, 5.67 (9.1%) in optB88-vdW and 4.88 (7.8%) in RPBE. So rev-vdW-DF2 missed our pass mark (the same).", "Against 15 barriers of small molecules on Ru, Rh, Ir and NiAl, derived from measurements (three are those of functionals that match molecular beams, one of them RPBE), the mean absolute error was 0.41 eV (46% of the mean size) in rev-vdW-DF2, 0.50 (55%) in r²SCAN+rVV10, 0.35 (39%) in optB88-vdW and 0.16 (18%) in RPBE. On average rev-vdW-DF2 put the 7 from the gas 0.56 eV (77%) too low, the 5 splittings on the surface 0.29 eV (31%) too low and the 3 recombinations 0.28 eV (22%) too high. In rev-vdW-DF2, 29 differences between them of over 0.2 eV (0.87 on average) were 58% off, and 86% had the right sign. So rev-vdW-DF2 missed our pass mark (0.2 eV and 25%, with differences under 50% off and 85% right in sign). RPBE met it. Trends between faces are barely tested. No measured case had a halogen, a precursor or a large ligand, or was on Mo or a silicide.", "Against 9 binding energies of H, O and small molecules on Ru, Rh and Ir, derived from measurements, the mean absolute error was 0.33 eV (29% of the mean size) in rev-vdW-DF2, 0.49 (43%) in r²SCAN+rVV10, 0.33 (29%) in optB88-vdW and 0.29 (25%) in RPBE. In rev-vdW-DF2, all of them were too strong. RPBE's error is mostly that of NH₃ and two alkanes, which it binds too weakly or not at all. In rev-vdW-DF2, 7 differences between them of over 0.2 eV (0.61 on average) were 25% off, and 100% had the right sign. So rev-vdW-DF2 missed our pass mark (0.2 eV and 25%, with differences under 50% off and 85% right in sign). Trends between faces are barely tested. No measured case had a halogen, a precursor or a large ligand, or was on Mo or a compound."], "this_network": {"fragments": 75, "steps": {"with a saddle": 119, "with no saddle on their lowest proposed path": 4, "with an estimated top": 7}, "layers": 14}, "how_steps_are_given": "Each functional's list is the reaction energy and the barrier (electronic, in eV), and log10 of the rate constant per second at 200, 300 and 400 °C. All are for the bare face, and count from reactants that lie apart, so crowding changes them. A rate is the constant times each reactant's coverage, and a landing's is for one site at its dose's pressure. The bonds and the prefactor are rev-vdW-DF2's, and the prefactor goes with the electronic barrier at 300 °C. The lists of fastest steps rank only scissions, chosen transfers and desorption, and not additions or most other reverse steps, which may be faster.", "cycle": {"simulation": "rev-vdW-DF2's at 400 °C", "outcome": "self-limited growth, off the film's composition, with solid C favoured", "its last cycle's balance for each Mo atom, to two figures, without traces but with side reactions, which an endless supply of gas can make huge": "MoH2Cp2(g) + 1.9 H2(g) + 1.9 NH3(g) → MoN(s) + 0.63 C2H4(g) + 2.5 C2H2(g) + 0.43 N2(g) + 3.4 CH4(g)", "route": "One closed route along that cycle's net flows, for one unit of MoN. Others run beside it, so its net reaction needn't be the balance. On balance this route takes up no H2.", "net": {"reaction": "MoH2Cp2(g) + NH3(g) → MoN(s) + 25/6 C2H2(g) + 5/3 CH4(g)", "electronic energy, and free energy at 200, 300 and 400 °C with each gas at 1 bar, in eV": {"rev-vdW-DF2": [6.68, 3.3, 2.67, 2.03], "r²SCAN+rVV10": [7.1, 3.73, 3.1, 2.46], "optB88-vdW": [6.3, 2.93, 2.29, 1.66], "RPBE": [6.14, 2.77, 2.14, 1.5]}, "agreement": "The functionals agree on the sign at 300 °C, where they differ by up to 0.96 eV, or 38% of its mean size."}, "doses": [{"dose": "MoH2Cp2", "sum": "MoH2Cp2(g) + N* → MoN(s) + 2 CCHCHCC* + 4 H2(g)", "steps": [{"step": "MoH2Cp2(g) → MoH2Cp2*", "rev-vdW-DF2": [-3.89, 0.0, 3.7, 3.7, 3.7], "r²SCAN+rVV10": [-4.25, 0.0, 3.7, 3.7, 3.7], "optB88-vdW": [-3.81, 0.0, 3.7, 3.7, 3.7], "RPBE": [-1.31, 0.0, 3.7, 3.7, 3.7]}, {"step": "MoH2Cp2* → MoH2(Cp)* + (Cp)*", "rev-vdW-DF2": [-0.38, 0.12, 12.0, 12.2, 12.4], "r²SCAN+rVV10": [-0.38, 0.13, 11.9, 12.2, 12.4], "optB88-vdW": [-0.39, 0.04, 12.8, 12.9, 13.0], "RPBE": [-0.51, 0.01, 13.0, 13.1, 13.1], "bonds_at_the_saddle": "Mo–C 3.11 Å", "log10_prefactor": 13.3}, {"step": "MoH2(Cp)* → MoH(Cp)* + H*", "rev-vdW-DF2": [0.13, 0.38, 9.3, 10.0, 10.5], "r²SCAN+rVV10": [0.2, 0.38, 9.4, 10.0, 10.5], "optB88-vdW": [0.23, 0.38, 9.4, 10.0, 10.5], "RPBE": [0.27, 0.46, 8.5, 9.3, 9.9], "bonds_at_the_saddle": "Mo–H 3.20 Å", "log10_prefactor": 13.4}, {"step": "MoH(Cp)* → Mo(Cp)* + H*", "rev-vdW-DF2": [0.36, 0.63, 7.3, 8.5, 9.3], "r²SCAN+rVV10": [0.37, 0.65, 7.0, 8.3, 9.1], "optB88-vdW": [0.29, 0.53, 8.3, 9.3, 10.0], "RPBE": [0.09, 0.36, 10.2, 10.8, 11.3], "bonds_at_the_saddle": "Mo–H 2.90 Å", "log10_prefactor": 14.0}, {"step": "Mo(Cp)* → Mo(cyclo[CCHCHCHCH])* + H*", "rev-vdW-DF2": [-0.02, 0.64, 7.1, 8.0, 8.7], "r²SCAN+rVV10": [0.07, 0.78, 5.7, 6.8, 7.7], "optB88-vdW": [0.16, 0.81, 5.3, 6.5, 7.4], "RPBE": [0.46, 1.1, 2.2, 3.9, 5.2], "bonds_at_the_saddle": "C–H 1.60 Å", "log10_prefactor": 13.6}, {"step": "Mo(cyclo[CCHCHCHCH])* → Mo* + cyclo[CCHCHCHCH]*", "note": "Its top is the highest of several saddles.", "rev-vdW-DF2": [0.6, 1.57, -2.6, 0.3, 2.3], "r²SCAN+rVV10": [0.79, 1.66, -3.6, -0.6, 1.6], "optB88-vdW": [0.58, 1.44, -1.3, 1.3, 3.2], "RPBE": [1.02, 1.42, -1.1, 1.5, 3.4], "bonds_at_the_saddle": "Mo–C 2.12 Å", "log10_prefactor": 14.0}, {"step": "(Cp)* → cyclo[CCHCHCHCH]* + H*", "rev-vdW-DF2": [-0.19, 0.61, 7.8, 8.8, 9.4], "r²SCAN+rVV10": [-0.19, 0.64, 7.5, 8.5, 9.2], "optB88-vdW": [-0.14, 0.63, 7.6, 8.6, 9.3], "RPBE": [-0.14, 0.61, 7.7, 8.7, 9.4], "bonds_at_the_saddle": "C–H 1.72 Å", "log10_prefactor": 14.1}, {"step": "cyclo[CCHCHCHCH]* → cyclo[CCCHCHCH]* + H*", "times": "2", "rev-vdW-DF2": [-0.08, 0.56, 8.4, 9.2, 9.9], "r²SCAN+rVV10": [-0.05, 0.59, 8.1, 9.0, 9.7], "optB88-vdW": [-0.03, 0.58, 8.1, 9.1, 9.7], "RPBE": [-0.04, 0.56, 8.3, 9.2, 9.8], "bonds_at_the_saddle": "C–H 1.75 Å", "log10_prefactor": 14.2}, {"step": "cyclo[CCCHCHCH]* → CHCHCHCC*", "times": "2", "rev-vdW-DF2": [0.0, 1.26, 0.4, 2.7, 4.3], "r²SCAN+rVV10": [-0.08, 1.32, -0.3, 2.1, 3.8], "optB88-vdW": [0.01, 1.29, 0.1, 2.4, 4.0], "RPBE": [0.1, 1.26, 0.5, 2.7, 4.3], "bonds_at_the_saddle": "C–C 2.07 Å", "log10_prefactor": 13.8}, {"step": "CHCHCHCC* → CCHCHCC* + H*", "times": "2", "rev-vdW-DF2": [0.24, 0.97, 4.8, 6.4, 7.5], "r²SCAN+rVV10": [0.42, 1.11, 3.4, 5.2, 6.5], "optB88-vdW": [0.34, 1.03, 4.2, 5.9, 7.1], "RPBE": [0.29, 0.96, 4.9, 6.5, 7.6], "bonds_at_the_saddle": "C–H 1.47 Å", "log10_prefactor": 15.0}, {"step": "2 H* → H2*", "times": "4", "rev-vdW-DF2": [0.37, 0.56, 6.6, 7.8, 8.6], "r²SCAN+rVV10": [0.29, 0.45, 7.8, 8.8, 9.4], "optB88-vdW": [0.26, 0.44, 7.8, 8.8, 9.4], "RPBE": [0.26, 0.42, 8.0, 8.9, 9.6], "bonds_at_the_saddle": "H–H 1.35 Å", "log10_prefactor": 12.7}, {"step": "H2* → H2(g)", "times": "4", "rev-vdW-DF2": [0.58, 0.58, 9.6, 10.5, 11.2], "r²SCAN+rVV10": [0.69, 0.69, 8.4, 9.5, 10.3], "optB88-vdW": [0.55, 0.55, 9.9, 10.7, 11.3], "RPBE": [0.33, 0.33, 12.3, 12.7, 13.0], "log10_prefactor": 15.6}, {"step": "Mo* → Mo(s)", "reaction_energy_eV": {"rev-vdW-DF2": -2.04, "r²SCAN+rVV10": -2.27, "optB88-vdW": -1.96, "RPBE": -2.14}}, {"step": "Mo(s) + N* → MoN(s)", "reaction_energy_eV": {"rev-vdW-DF2": 0.16, "r²SCAN+rVV10": 0.14, "optB88-vdW": 0.13, "RPBE": 0.36}}]}, {"dose": "NH3", "sum": "NH3(g) → 3/2 H2(g) + N*", "steps": [{"step": "NH3(g) → NH3*", "rev-vdW-DF2": [-1.28, 0.0, 5.3, 5.2, 5.2], "r²SCAN+rVV10": [-1.35, 0.0, 5.3, 5.2, 5.2], "optB88-vdW": [-1.3, 0.0, 5.3, 5.2, 5.2], "RPBE": [-0.73, 0.0, 5.3, 5.2, 5.2]}, {"step": "NH3* → NH2* + H*", "rev-vdW-DF2": [-0.25, 1.12, 2.8, 4.5, 5.7], "r²SCAN+rVV10": [-0.26, 1.17, 2.3, 4.1, 5.3], "optB88-vdW": [-0.2, 1.15, 2.4, 4.2, 5.4], "RPBE": [-0.05, 1.24, 1.5, 3.4, 4.8], "bonds_at_the_saddle": "N–H 1.48 Å", "log10_prefactor": 14.3}, {"step": "NH2* → NH* + H*", "rev-vdW-DF2": [-0.28, 1.1, 2.9, 4.7, 6.0], "r²SCAN+rVV10": [-0.14, 1.23, 1.5, 3.5, 5.0], "optB88-vdW": [-0.21, 1.15, 2.4, 4.3, 5.6], "RPBE": [-0.09, 1.25, 1.4, 3.4, 4.9], "bonds_at_the_saddle": "N–H 1.34 Å", "log10_prefactor": 14.4}, {"step": "NH* → H* + N*", "rev-vdW-DF2": [-0.07, 1.09, 2.9, 4.7, 6.0], "r²SCAN+rVV10": [-0.04, 1.09, 2.9, 4.7, 5.9], "optB88-vdW": [-0.01, 1.12, 2.5, 4.4, 5.7], "RPBE": [0.01, 1.11, 2.6, 4.5, 5.8], "bonds_at_the_saddle": "N–H 1.45 Å", "log10_prefactor": 14.3}, {"step": "2 H* → H2*", "times": "3/2", "values": "as above"}, {"step": "H2* → H2(g)", "times": "3/2", "values": "as above"}]}, {"dose": "H2", "sum": "2 CCHCHCC* + 11/2 H2(g) → 25/6 C2H2(g) + 5/3 CH4(g)", "steps": [{"step": "CCHCHCC* → CHCHCC* + C*", "times": "2", "rev-vdW-DF2": [-0.51, 0.8, 4.2, 5.6, 6.6], "r²SCAN+rVV10": [-0.61, 0.77, 4.5, 5.9, 6.8], "optB88-vdW": [-0.43, 0.94, 2.7, 4.3, 5.5], "RPBE": [-0.31, 1.02, 1.8, 3.6, 4.9], "bonds_at_the_saddle": "C–C 1.87 Å", "log10_prefactor": 12.6}, {"step": "CHCHCC* → CHCHC* + C*", "times": "2", "rev-vdW-DF2": [-0.28, 1.24, -0.2, 2.0, 3.7], "r²SCAN+rVV10": [-0.17, 1.29, -0.7, 1.7, 3.3], "optB88-vdW": [-0.25, 1.32, -1.1, 1.4, 3.1], "RPBE": [-0.31, 1.32, -1.0, 1.4, 3.1], "bonds_at_the_saddle": "C–C 1.86 Å", "log10_prefactor": 13.0}, {"step": "CHCHC* → C2H2* + C*", "times": "2", "rev-vdW-DF2": [-1.06, 0.61, 6.8, 7.8, 8.6], "r²SCAN+rVV10": [-1.07, 0.53, 7.6, 8.5, 9.2], "optB88-vdW": [-0.98, 0.75, 5.3, 6.6, 7.5], "RPBE": [-0.77, 0.68, 6.1, 7.2, 8.1], "bonds_at_the_saddle": "C–C 1.83 Å", "log10_prefactor": 13.2}, {"step": "H2(g) → H2*", "times": "11/2", "rev-vdW-DF2": [-0.58, 0.0, 5.8, 5.7, 5.7], "r²SCAN+rVV10": [-0.69, 0.0, 5.8, 5.7, 5.7], "optB88-vdW": [-0.55, 0.0, 5.8, 5.7, 5.7], "RPBE": [-0.33, 0.0, 5.8, 5.7, 5.7]}, {"step": "H2* → 2 H*", "times": "11/2", "rev-vdW-DF2": [-0.37, 0.18, 12.2, 12.4, 12.6], "r²SCAN+rVV10": [-0.29, 0.15, 12.5, 12.7, 12.8], "optB88-vdW": [-0.26, 0.19, 12.2, 12.4, 12.6], "RPBE": [-0.26, 0.17, 12.4, 12.6, 12.7], "bonds_at_the_saddle": "H–H 1.35 Å", "log10_prefactor": 14.0}, {"step": "C2H2* → C2H2(g)", "times": "25/6", "rev-vdW-DF2": [2.76, 2.76, -12.7, -7.6, -4.1], "r²SCAN+rVV10": [2.93, 2.93, -14.6, -9.2, -5.4], "optB88-vdW": [2.66, 2.66, -11.6, -6.7, -3.3], "RPBE": [1.91, 1.91, -3.7, -0.2, 2.3], "log10_prefactor": 16.6}, {"step": "C* + H* → CH*", "times": "23/6", "rev-vdW-DF2": [0.25, 0.76, 4.5, 6.0, 7.0], "r²SCAN+rVV10": [0.2, 0.73, 5.0, 6.4, 7.3], "optB88-vdW": [0.16, 0.74, 4.8, 6.3, 7.2], "RPBE": [0.09, 0.7, 5.3, 6.6, 7.5], "bonds_at_the_saddle": "C–H 1.51 Å", "log10_prefactor": 12.8}, {"step": "CH* + H* → CH2*", "times": "23/6", "rev-vdW-DF2": [0.59, 0.66, 5.2, 6.6, 7.5], "r²SCAN+rVV10": [0.54, 0.62, 5.7, 7.0, 7.8], "optB88-vdW": [0.54, 0.63, 5.5, 6.8, 7.7], "RPBE": [0.53, 0.61, 5.7, 7.0, 7.9], "bonds_at_the_saddle": "C–H 1.48 Å", "log10_prefactor": 12.4}, {"step": "CH2* + C* → CH2C*", "times": "13/6", "rev-vdW-DF2": [0.21, 1.42, -2.8, 0.0, 1.9], "r²SCAN+rVV10": [0.18, 1.46, -3.2, -0.4, 1.6], "optB88-vdW": [0.12, 1.33, -1.9, 0.7, 2.6], "RPBE": [-0.02, 1.25, -1.0, 1.4, 3.2], "bonds_at_the_saddle": "C–C 2.19 Å", "log10_prefactor": 12.5}, {"step": "CH2C* → CHC* + H*", "times": "13/6", "rev-vdW-DF2": [0.39, 0.77, 6.1, 7.4, 8.2], "r²SCAN+rVV10": [0.47, 0.79, 5.9, 7.2, 8.1], "optB88-vdW": [0.46, 0.8, 5.8, 7.1, 8.0], "RPBE": [0.58, 0.9, 4.7, 6.2, 7.3], "bonds_at_the_saddle": "C–H 1.72 Å", "log10_prefactor": 14.1}, {"step": "CHC* + H* → C2H2*", "times": "13/6", "rev-vdW-DF2": [0.16, 0.48, 7.1, 8.0, 8.7], "r²SCAN+rVV10": [0.1, 0.44, 7.6, 8.5, 9.1], "optB88-vdW": [0.06, 0.46, 7.3, 8.3, 8.9], "RPBE": [0.06, 0.44, 7.6, 8.5, 9.1], "bonds_at_the_saddle": "C–H 1.57 Å", "log10_prefactor": 12.3}, {"step": "CH2* + H* → CH3*", "times": "5/3", "rev-vdW-DF2": [0.22, 0.87, 3.1, 4.9, 6.1], "r²SCAN+rVV10": [0.15, 0.87, 3.1, 4.9, 6.1], "optB88-vdW": [0.08, 0.78, 4.1, 5.7, 6.8], "RPBE": [0.0, 0.76, 4.3, 5.8, 6.9], "bonds_at_the_saddle": "C–H 1.70 Å", "log10_prefactor": 12.5}, {"step": "CH3* + H* → CH4*", "times": "5/3", "rev-vdW-DF2": [0.08, 0.82, 3.8, 5.5, 6.7], "r²SCAN+rVV10": [0.05, 0.86, 3.4, 5.2, 6.4], "optB88-vdW": [-0.02, 0.79, 4.2, 5.8, 6.9], "RPBE": [-0.25, 0.66, 5.6, 7.0, 7.9], "bonds_at_the_saddle": "C–H 1.53 Å", "log10_prefactor": 12.7}, {"step": "CH4* → CH4(g)", "times": "5/3", "rev-vdW-DF2": [0.21, 0.21, 11.5, 11.8, 11.9], "r²SCAN+rVV10": [0.29, 0.29, 10.6, 11.0, 11.2], "optB88-vdW": [0.24, 0.24, 11.3, 11.5, 11.7], "RPBE": [-0.19, 0.0, 13.0, 13.1, 13.1], "log10_prefactor": 13.6}]}]}, "competing_reactions": {"fastest_steps_of_each_reactant_and_ligand": {"MoH2Cp2*": [{"step": "MoH2Cp2* → MoH2(Cp)* + (Cp)*", "values": "as above"}, {"step": "MoH2Cp2* → MoHCp2* + H*", "rev-vdW-DF2": [0.23, 0.46, 9.0, 9.7, 10.3], "r²SCAN+rVV10": [0.29, 0.45, 9.1, 9.8, 10.4], "optB88-vdW": [0.29, 0.46, 8.9, 9.7, 10.3], "RPBE": [0.34, 0.52, 8.3, 9.2, 9.8], "bonds_at_the_saddle": "Mo–H 3.07 Å", "log10_prefactor": 13.8}, {"step": "MoH2Cp2* → MoH2(cyclo[CCHCHCHCH])(Cp)* + H*", "rev-vdW-DF2": [-0.25, 0.48, 8.7, 9.4, 9.9], "r²SCAN+rVV10": [-0.24, 0.53, 8.2, 9.0, 9.5], "optB88-vdW": [-0.23, 0.55, 8.0, 8.8, 9.3], "RPBE": [-0.18, 0.65, 7.0, 7.9, 8.6], "bonds_at_the_saddle": "C–H 1.53 Å", "log10_prefactor": 13.6}, {"step": "MoH2Cp2* → MoH2Cp2(g)", "rev-vdW-DF2": [3.89, 3.89, -23.7, -16.4, -11.2], "r²SCAN+rVV10": [4.25, 4.25, -27.6, -19.5, -13.9], "optB88-vdW": [3.81, 3.81, -23.0, -15.7, -10.7], "RPBE": [1.31, 1.31, 3.7, 6.3, 8.0], "log10_prefactor": 17.8}], "NH3*": [{"step": "NH3* + NH* → 2 NH2*", "rev-vdW-DF2": [0.03, 0.74, 5.2, 6.3, 7.1], "r²SCAN+rVV10": [-0.11, 0.61, 6.5, 7.4, 8.0], "optB88-vdW": [0.01, 0.73, 5.3, 6.4, 7.2], "RPBE": [0.04, 0.69, 5.6, 6.7, 7.4], "bonds_at_the_saddle": "N–H 1.39 Å, N–H 1.22 Å", "log10_prefactor": 12.8}, {"step": "NH3* + N* → NH2* + NH*", "rev-vdW-DF2": [-0.19, 0.85, 4.3, 5.6, 6.5], "r²SCAN+rVV10": [-0.21, 0.8, 4.8, 6.0, 6.9], "optB88-vdW": [-0.2, 0.87, 4.0, 5.3, 6.3], "RPBE": [-0.06, 0.88, 3.9, 5.3, 6.2], "bonds_at_the_saddle": "N–H 1.20 Å, N–H 1.45 Å", "log10_prefactor": 13.0}, {"step": "NH3* → NH3(g)", "rev-vdW-DF2": [1.28, 1.28, 2.6, 4.8, 6.3], "r²SCAN+rVV10": [1.35, 1.35, 1.9, 4.2, 5.7], "optB88-vdW": [1.3, 1.3, 2.5, 4.7, 6.2], "RPBE": [0.73, 0.73, 8.5, 9.7, 10.4], "log10_prefactor": 16.1}, {"step": "NH3* → NH2* + H*", "values": "as above"}], "H2*": [{"step": "H2* → 2 H*", "values": "as above"}, {"step": "H2* → H2(g)", "values": "as above"}], "(Cp)*": [{"step": "(Cp)* → cyclo[CCHCHCHCH]* + H*", "values": "as above"}]}, "the_precursor_alone": {"about": "One dose and purge of the precursor on the clean face at 400 °C, in rev-vdW-DF2's simulation.", "gases_given_off_less_taken_up_per_nm2": {"H2(g)": 7.8, "MoH2Cp2(g)": -1.9}, "left_on_each_nm2": {"N*": 5.0, "CCHCHCC*": 3.9}, "one_of_its_routes": "MoH2Cp2(g) → Mo(s) + 2 CCHCHCC* + 4 H2(g)", "steps": [{"step": "MoH2Cp2(g) → MoH2Cp2*", "values": "as above"}, {"step": "MoH2Cp2* → MoH2(Cp)* + (Cp)*", "values": "as above"}, {"step": "MoH2(Cp)* → MoH(Cp)* + H*", "values": "as above"}, {"step": "MoH(Cp)* → Mo(Cp)* + H*", "values": "as above"}, {"step": "Mo(Cp)* → Mo(cyclo[CCHCHCHCH])* + H*", "values": "as above"}, {"step": "Mo(cyclo[CCHCHCHCH])* → Mo* + cyclo[CCHCHCHCH]*", "values": "as above"}, {"step": "(Cp)* → cyclo[CCHCHCHCH]* + H*", "values": "as above"}, {"step": "cyclo[CCHCHCHCH]* → cyclo[CCCHCHCH]* + H*", "times": "2", "values": "as above"}, {"step": "cyclo[CCCHCHCH]* → CHCHCHCC*", "times": "2", "values": "as above"}, {"step": "CHCHCHCC* → CCHCHCC* + H*", "times": "2", "values": "as above"}, {"step": "2 H* → H2*", "times": "4", "values": "as above"}, {"step": "H2* → H2(g)", "times": "4", "values": "as above"}, {"step": "Mo* → Mo(s)", "values": "as above"}]}, "by_thermodynamics": {"about": "Each reactant's most favourable overall reaction by itself or with the film, whatever its rate, among the calculated solids and this network's gases, by rev-vdW-DF2's free energy at 300 °C.", "MoH2Cp2": {"reaction": "19 Mo2N(s) + MoH2Cp2(g) → 10 Mo2C(s) + 19 MoN(s) + 6 H2(g)", "electronic energy, and free energy at 200, 300 and 400 °C with each gas at 1 bar, in eV": {"rev-vdW-DF2": [-7.18, -10.01, -10.34, -10.67], "r²SCAN+rVV10": [-7.17, -10.0, -10.34, -10.66], "optB88-vdW": [-7.01, -9.84, -10.17, -10.5], "RPBE": [-4.32, -7.15, -7.49, -7.81]}, "agreement": "The functionals agree on the sign at 300 °C, where they differ by up to 2.85 eV, or 30% of its mean size."}, "NH3": {"reaction": "Mo2N(s) + NH3(g) → 2 MoN(s) + 3/2 H2(g)", "electronic energy, and free energy at 200, 300 and 400 °C with each gas at 1 bar, in eV": {"rev-vdW-DF2": [-0.3, -0.66, -0.67, -0.69], "r²SCAN+rVV10": [-0.24, -0.6, -0.61, -0.63], "optB88-vdW": [-0.39, -0.75, -0.76, -0.78], "RPBE": [0.36, 0.0, -0.01, -0.03]}, "agreement": "The functionals agree on the sign at 300 °C, where they differ by up to 0.75 eV, or 146% of its mean size."}, "H2": "none"}, "decomposition_in_the_gas": {"method": "Single points in Gaussian bases in our DFT code, on PBE0-D3(BJ) structures, for the single steps that a search with the learned potential OrbMol-v2 found likeliest. Saddles have transition-state theory's rates, and bonds that break without one a ceiling, from rejoining at every collision. The rates are for 10 Pa of the vapour in 100 Pa of N2, and are forward ones alone, so less is lost where the products rejoin. Surfaces, chains and routes of several steps aren't counted, and can be far faster. Against 5 measured rates of silanes' and aluminium alkyls' eliminations at high pressure, the rates were off by a mean factor of 18.1 in ωB97M-V, 19.8 in PBE0-D3(BJ) and 86.0 in r²SCAN-D4. As free-energy barriers, in ωB97M-V, 8 differences between them of over 0.2 eV (0.68 on average) were 29% off, and 100% had the right sign. So ωB97M-V missed our pass mark (tenfold, with differences under 50% off and 85% right in sign). No transition metal's rate was checked, nor the slowing at low pressure. These rates aren't in the simulation.", "MoH2Cp2": {"fastest_at_400_°C": "MoH2Cp2 → MoCp2 + H2", "doubts": ["Some of these results are doubtful; see the notes after them."], "log10 of a ceiling on the calculated channels' forward rate per second at 200, 300 and 400 °C": {"ωB97M-V": [-1.3, 1.6, 3.7], "PBE0-D3(BJ)": [-1.9, 1.2, 3.3], "r²SCAN-D4": [-2.4, 0.8, 3.0], "ωB97M(2)": [-4.0, -0.6, 1.8]}, "notes_on_the_results": {"doubts": ["The fastest channel, MoH2Cp2 → MoCp2 + H2, needs a change of spin, so its real rate may be lower by many powers of ten.", "CCSD(T)'s barrier of MoH2Cp2 → MoCp2 + H2 isn't given, as its restricted orbitals can't hold opposed spins."]}}, "NH3": {"fastest_at_400_°C": "NH3 → NH2 + H", "log10 of a ceiling on the calculated channels' forward rate per second at 200, 300 and 400 °C": {"ωB97M-V": [-38.2, -29.6, -23.6], "PBE0-D3(BJ)": [-36.8, -28.6, -22.7], "r²SCAN-D4": [-36.3, -28.1, -22.3], "ωB97M(2)": [-38.4, -29.8, -23.8], "CCSD(T)": [-37.9, -29.4, -23.5]}}, "H2": {"fastest_at_400_°C": "H2 → 2 H", "log10 of a ceiling on the calculated channels' forward rate per second at 200, 300 and 400 °C": {"ωB97M-V": [-39.8, -31.6, -25.8], "PBE0-D3(BJ)": [-38.0, -30.1, -24.5], "r²SCAN-D4": [-39.4, -31.3, -25.6], "ωB97M(2)": [-39.8, -31.6, -25.8], "CCSD(T)": [-40.2, -31.9, -26.1]}}}}, "simulated_growth": {"about": "Simulated every 25 °C. Growth is the metal's atoms a nm² in the last cycle, and counts from 0.15. It's unlimited, as in chemical vapour deposition, if it's over 30 or if a dose of the precursor by itself still deposits over a quarter as much after 200 to 1,900 s of it, on the shared steps, which lack any traps or routes that this cycle's add. That deposit may then still be changing, by tenfold or more. What one reactant deposits otherwise is named at about that share, and etching is a net loss of the metal. Such rates assume an endless supply of gas. Self-limited growth needn't be saturated, since the cycle may clear the residues that stop a reactant by itself. A window is where growth is self-limited, the metal's share of the deposit is within 9 at.% of the film's, the precursor doesn't go on depositing with its residues, and no foreign solid is named. One is named only if it's favoured at the end of every dose (in unlimited growth, of the precursor's), among the elements and the incomplete set of compounds, nearly all binary, that were calculated. The face also has to hold over one atom a nm² of each of its foreign elements, even if only in whole ligands, so a solid may be favoured within a window too. Of several, the one that gains most for each of its atoms is named, though another may be more stable. Wherever growth passed those tests as self-limited, up to five cycles were also run with the precursor's dose 100 times as long, and likewise with that of any co-reactant with Al or Zn. The precursor's part of a deposit is its metal, and that co-reactant's is all the rest. Unless that part was then under 4.5 atoms a nm², or under 7.5 times the usual growth, whole runs followed with the dose 10 and 100 times as long, and one that swings gives its mean. A rise from one length to the next is steep if each usual dose's length adds over 0.15 atoms a nm², and over a quarter of the usual growth. Growth doesn't count as self-limited where that part passes 45 atoms a nm² (80 for the precursor on a metal, with a co-reactant of Si or B, or with one of Al or Zn where the precursor alone deposits under 0.15) with or after a steep rise, even if it then levels off. Where the hundredfold dose gave under 45, but over 13.5 and over 22.5 times the usual growth, a dose 1,000 times as long was run too, which counts only if its own rise is steep. All those runs start from the clean face, which a longer dose can poison sooner, so a rise can be missed. The amounts are given up to 400 °C, and not for the further runs. All four functionals put every checked deposition from a halide, a carbonyl or RuO4 too far uphill, by about half of its enthalpy's mean size, so a lack of growth, or etching, may be false even where they agree.", "doubt": "On a nitride the model has only some of the states through which a real cycle may run, and the metal has to lose its halogens and organic ligands before it joins the film. That can decide the outcome, so a lack of growth may be false. In rev-vdW-DF2 a deposit of another composition grows at 375 to 625 °C, which doesn't count as the film. At 375 °C the solids gain 1.0 N for each Mo. As the precursor lands, a ligand already lets go of much of its hold on the metal, so its binding includes that, and its first barriers aren't those of the whole molecule. Whether a search finds such a form is partly chance, and can make similar precursors' binding differ by over 2 eV. The precursor's carbon has no sink in the model's main runs, so any that stays shuts the face, and limits the growth by assumption. A lack of deposition by the precursor alone, or a window's upper end, is therefore no sign that it's stable. In the other limit, if its carbon can also become graphite with no barrier, which may be too easy, the precursor alone first goes on depositing at 300 °C in rev-vdW-DF2. Only bare C atoms and chains become graphite, so any other fragments can jam the face, and delay that by over 100 K. Near or below the simulated amounts of N*, DFT's layers rebuild the face or react, so their saturation is unsure, and a real face may go on reacting.", "rev-vdW-DF2": {"outcomes": {"50 °C": "no growth of Mo2N, with solid MoC favoured", "75 to 350 °C": "no growth of Mo2N, with solid C favoured", "375 to 625 °C": "self-limited growth, off the film's composition, with solid C favoured", "650 °C": "self-limited growth, with solid MoC favoured; a dose converts or removes nearly all of the main solid within reach, so the amounts may depend on that assumed depth"}, "°C": [100, 150, 200, 250, 300, 350, 400], "Mo in a cycle": [0, 0, 0.072, 0.022, 0.059, 0.14, 0.3], "N in a cycle": [0, 0, 0.072, 0.022, 0.059, 0.14, 0.3], "Mo from the precursor alone, with no sink for its carbon": [0, 0, 0.02, 0, 0, 0, 0], "Mo from the precursor alone, if its residues can form solids, and its carbon graphite, with no barrier": [0, 0, 0.022, 0, 2.1, 2.3, 5.0], "still_changing_in_the_last_cycle": "50 °C", "C left in broken ligands by its first dose": [17, 19, 20, 20, 20, 20, 19], "at_350_°C_where_the_cycles_give_no_growth": {"left_on_each_nm2": {"N*": 11, "CCHCHCC*": 2.9, "C*": 0.98, "CHCHCC*": 0.14}, "most_limiting_step": "CH3* + H* → CH4*, in the dose and purge of H2. Its barrier on the bare face is 0.82 eV. Made ten times faster both ways, it raises the growth a few cycles later from 0.14 to 0.48, the most of 26 tried that pile up no residue. Over the last 20 of 200 more cycles the mean growth is 0.49 with that haste, and 0.14 without."}}, "r²SCAN+rVV10": {"outcomes": {"50 °C": "no growth of Mo2N, with solid MoC favoured", "75 to 100 °C": "no growth of Mo2N", "125 to 300 °C": "no growth of Mo2N, with solid C favoured", "325 to 575 °C": "self-limited growth, off the film's composition, with solid C favoured", "600 to 650 °C": "self-limited growth, off the film's composition, with solid MoC favoured"}, "°C": [100, 150, 200, 250, 300, 350, 400], "Mo in a cycle": [0, 0, 0.0053, 0.026, 0.14, 0.56, 0.67], "N in a cycle": [0, 0, 0.0053, 0.026, 0.14, 0.56, 0.67], "Mo from the precursor alone, with no sink for its carbon": [0, 0, 0, 0.015, 0, 0, 0], "Mo from the precursor alone, if its residues can form solids, and its carbon graphite, with no barrier": [0, 0, 0, 0.016, 0.62, 2.2, 3.7], "C left in broken ligands by its first dose": [11, 18, 19, 20, 20, 20, 20], "at_300_°C_where_the_cycles_give_no_growth": {"left_on_each_nm2": {"N*": 11, "CHCHCC*": 1.8, "CCHCHCC*": 1.7, "C*": 0.45}, "most_limiting_step": "CH3* + H* → CH4*, in the dose and purge of H2. Its barrier on the bare face is 0.86 eV. Made ten times faster both ways, it raises the growth a few cycles later from 0.14 to 0.52, the most of 28 tried that pile up no residue. Over the last 20 of 200 more cycles the mean growth is 0.54 with that haste, and 0.14 without."}}, "optB88-vdW": {"outcomes": {"50 °C": "no growth of Mo2N, with solid Mo2C favoured", "75 °C": "no growth of Mo2N", "100 to 375 °C": "no growth of Mo2N, with solid C favoured", "400 to 625 °C": "self-limited growth, off the film's composition, with solid C favoured", "650 °C": "self-limited growth, with solid C favoured; a dose converts or removes nearly all of the main solid within reach, so the amounts may depend on that assumed depth"}, "°C": [100, 150, 200, 250, 300, 350, 400], "Mo in a cycle": [0, 0.0062, 0.0065, 0.014, 0.024, 0.051, 0.15], "N in a cycle": [0, 0.0062, 0.0065, 0.014, 0.024, 0.051, 0.15], "Mo from the precursor alone, with no sink for its carbon": [0, 0.0091, 0, 0, 0, 0, 0], "Mo from the precursor alone, if its residues can form solids, and its carbon graphite, with no barrier": [0, 0.0091, 0, 0, 1.1, 2.1, 3.0], "still_changing_in_the_last_cycle": "150 °C", "C left in broken ligands by its first dose": [19, 19, 20, 20, 19, 19, 19], "at_375_°C_where_the_cycles_give_no_growth": {"left_on_each_nm2": {"N*": 11, "CCHCHCC*": 3.2, "C*": 0.71}, "most_limiting_step": "CH3* + H* → CH4*, in the dose and purge of H2. Its barrier on the bare face is 0.79 eV. Made ten times faster both ways, it raises the growth a few cycles later from 0.088 to 0.24, the most of 27 tried that pile up no residue. Over the last 20 of 200 more cycles the mean growth is 0.25 with that haste, and 0.088 without."}}, "RPBE": {"outcomes": {"50 to 125 °C": "no growth of Mo2N, with solid Mo2C favoured", "150 to 550 °C": "no growth of Mo2N, with solid C favoured", "575 to 650 °C": "no growth of Mo2N, with solid Mo2C favoured"}, "°C": [100, 150, 200, 250, 300, 350, 400], "Mo in a cycle": [0, 0, 0, 0, 0, 0, 0.0097], "N in a cycle": [0, 0, 0, 0, 0.017, 0.013, 0.0051], "Mo from the precursor alone, with no sink for its carbon": [0, 0.011, 0, 0, 0, 0, 0], "Mo from the precursor alone, if its residues can form solids, and its carbon graphite, with no barrier": [0, 0.013, 0, 0.14, 2.5, 11, 110], "still_changing_in_the_last_cycle": "350 and 425 to 500 °C", "C left in broken ligands by its first dose": [11, 14, 16, 15, 14, 14, 13], "at_400_°C_where_the_cycles_give_no_growth": {"left_on_each_nm2": {"N*": 5.8, "C*": 4.8}, "most_limiting_step": "CH2* + C* → CH2C*, in the dose and purge of H2. Its barrier on the bare face is 1.25 eV. Made ten times faster both ways, it raises the growth a few cycles later from 0.0097 to 0.022, the most of 27 tried that pile up no residue. Over the last 20 of 200 more cycles the mean growth is 0.022 with that haste, and 0.0097 without."}}, "rev-vdW-DF2, if every adsorbate crowds every other": {"50 to 75 °C": "no growth of Mo2N, with solid MoC favoured", "100 to 375 °C": "no growth of Mo2N, with solid C favoured", "400 to 475 °C": "self-limited growth, off the film's composition, with solid C favoured", "500 to 650 °C": "self-limited growth, off the film's composition, with solid MoC favoured"}}, "one_simulated_cycle": {"about": "Cycle 26 of rev-vdW-DF2's simulation at 400 °C, on each nm². Only the largest amounts are given.", "doses": [{"dose": "MoH2Cp2", "gases_given_off_less_taken_up": {"H2(g)": 1.2, "MoH2Cp2(g)": -0.3, "N2(g)": 0.013}, "left_after_its_purge": {"N*": 11, "C*": 2.8, "CCHCHCC*": 2.4, "C2*": 0.079}, "change_in_solids": {"MoN(s)": 0.3}}, {"dose": "NH3", "gases_given_off_less_taken_up": {"H2(g)": 0.92, "NH3(g)": -0.62, "N2(g)": 0.086, "C2H2(g)": 0.011}, "left_after_its_purge": {"N*": 11, "C*": 2.8, "CCHCHCC*": 2.4, "C2*": 0.067}, "change_in_solids": {}}, {"dose": "H2", "gases_given_off_less_taken_up": {"H2(g)": -2.7, "CH4(g)": 1.0, "C2H2(g)": 0.74, "C2H4(g)": 0.19, "NH3(g)": 0.06, "N2(g)": 0.031, "CH2CHCCH(g)": 0.01}, "left_after_its_purge": {"N*": 11, "C*": 2.9, "CCHCHCC*": 1.8, "C2*": 0.08}, "change_in_solids": {}}]}, "simulated_window_up_to_400_°C": {"rev-vdW-DF2": "none", "r²SCAN+rVV10": "none", "optB88-vdW": "none", "RPBE": "none", "agreement": "No functional has one.", "rev-vdW-DF2, if every adsorbate crowds every other": "none", "self-limited growth, without the window's other conditions": {"rev-vdW-DF2": "375 to 400 °C", "r²SCAN+rVV10": "325 to 400 °C", "optB88-vdW": "400 °C", "RPBE": "none"}}}